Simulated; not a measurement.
{"material": "amorphous SiO₂/largely crystalline HfO₂ with an oxide layer of Mo, at 10.9×10¹⁴ cations/cm²", "family": "thinner and thicker dipole layers between amorphous silica and largely crystalline hafnia", "design": {"dopant": "Mo", "codopant": null, "share": 50, "cations": 12}, "added_cations_1e14_per_cm2": {"Mo": 10.88}, "method": "Learned potentials made this structure. NEP89 quenched the two films, and PET-MAD relaxed them, and then, with every mass set to 25 u, melted the middle of the stack at 5000 K, held it at 3200 K for 4.5 ps, cooled it to 1400 K in 9 ps and then to 100 K, and relaxed it. r²SCAN at 500 eV (PAW, Γ point, dipole correction) then relaxed it for up to 12 steps, towards 0.12 eV/Å. Atoms tagged 0 stayed where the potentials put them, and those tagged 2 moved as one body. The undoped stacks' and crystalline oxides' values were calculated beforehand in the DFT code, with the same PAW files. A threshold shift is the vacuum step of a blank, which is the same stack with a layer of HfO₂, less this stack's. The blank's layer has as many cations as this one. What HSE06 adds to the blank is taken from a blank with eight. No cell was tested for whether bonds still join the silica to the hafnia.", "check_against_measurements": "At this dose the method failed its check. With La, Al and Y, mean shifts from the blank were 0.37 V off, where predicting no shift gives 0.29, though the three came out in the measured order. From the stack with no layer, which wasn't the check's zero, they were 0.20 V off. The measured values were interpolated or scaled from other doses, and the other elements and quantities are unchecked at this one. No measured shift was compared for Mo.", "limits": "There is no silicon channel, gate metal or fixed charge, and the layer was put at the interface by hand. The potentials have no explicit long-range electrostatics. PET-MAD's energies favour large dipoles more than r²SCAN's do, so it probably exaggerates differences between layers. The slab's free faces can set its gap. The melt's height is fixed by an assumed volume for each oxide, which the added thickness mostly repeats.", "note": "This is one small glass. Its step scatters from glass to glass by 0.6 to 1.2 V, depending on the layer, so only the mean of many is a prediction. A state's shares are as the DFT code divides it among the atoms, and another division would give other shares.", "zero_of_the_shifts": "The blank only adds HfO₂ to HfO₂, which should shift nothing, yet its vacuum step lies 0.41 ± 0.05 V from that of the stack with no layer, for an unknown cause. So the zero of these shifts is unsure by about that much, and those from the blank were mostly more negative than the measured ones.", "threshold_shift_of_all_cells_V": {"mean": -0.455, "standard_error": 0.092, "cells": 126, "mean_from_the_stack_with_no_layer": -0.041}, "r2SCAN": {"vacuum_step_hafnia_less_silica_eV": -1.685, "slab_gap_eV": 0.649, "highest_filled_state_shares": {"O": 0.32, "Si": 0.0, "Hf": 0.01, "Mo": 0.67}, "lowest_empty_state_shares": {"O": 0.35, "Si": 0.0, "Hf": 0.01, "Mo": 0.63}, "threshold_shift_V": 0.217, "largest_force_left_eV_per_angstrom": 3.767, "dopants": {"Mo": {"effective_coordination_number": 4.29, "oxygen_bond_angstrom": 1.821, "share_of_its_oxygens_on_Si": 0.13, "share_of_its_oxygens_on_Hf": 0.41}}, "Si_O_Si_bridges": 44, "oxygens_on_one_Si": 8, "O_O_bonds": 1}, "structure_from_the_learned_potentials": {"cell_angstrom": [10.5, 10.5, 33.0], "elements": "O O Si O O O O O O O Si O O O Si Si O O Si Si O O Si Si O O Si O Si Si O Si Si Si Si Si O Si Si O Si O Si O O O O O Si O O O O O O Si O O O O O O O Si O O Si O O O O O O Hf Hf Hf O O O Hf O O O O O Hf O O O Hf Hf Hf O O O Hf O O O O O Hf O O O O O O O Hf O O O O Hf O Hf O O Hf Hf O O O Hf O O O O O Hf O Hf Hf Hf Hf O Hf O O O Hf O Hf O O O O O O O O Mo O O O Mo Mo Mo O Mo O O O O O O O O O O O O O Mo O O Mo O O Mo Mo O O Mo O O O O O Mo Mo", "tags": "101000101101001011110110100000111000111111111010111100001000001000010111221122212111221111121222212112122121221211111212211122222221111211122221111111111111111111111111111111111111111111111111", "positions_angstrom": [[8.532, 8.791, 10.104], [10.096, 2.97, 6.156], [1.239, 9.763, 11.332], [10.276, 7.886, 8.279], [8.275, 9.634, 7.636], [0.673, 5.413, 7.397], [8.237, 4.467, 10.551], [6.567, 9.819, 5.491], [1.062, 6.346, 9.844], [1.186, 0.748, 12.005], [7.968, 6.648, 6.505], [3.408, 6.604, 11.04], [10.433, 0.871, 7.7], [6.603, 4.826, 8.497], [6.432, 7.079, 12.14], [10.237, 1.318, 6.146], [8.937, 1.801, 19.469], [9.61, 1.714, 13.2], [8.201, 1.11, 12.745], [2.191, 5.612, 10.72], [8.426, 7.992, 5.649], [3.527, 2.363, 11.197], [5.884, 1.838, 14.462], [3.906, 7.888, 8.055], [6.195, 3.264, 15.19], [9.047, 0.356, 5.521], [1.273, 0.52, 8.531], [5.052, 3.951, 6.675], [8.095, 9.594, 6.023], [8.754, 8.41, 8.587], [5.148, 2.191, 13.094], [3.888, 8.151, 11.065], [3.085, 2.765, 9.697], [2.573, 0.771, 5.991], [4.541, 2.48, 7.126], [5.128, 10.182, 6.156], [2.678, 9.087, 11.652], [0.425, 2.124, 12.367], [8.878, 8.767, 11.67], [7.978, 7.606, 12.349], [6.712, 4.839, 10.128], [5.27, 8.248, 11.927], [4.661, 3.232, 11.961], [2.684, 4.339, 9.846], [5.076, 0.859, 15.474], [2.347, 10.496, 7.427], [6.048, 6.148, 13.398], [4.578, 6.407, 7.906], [9.211, 3.274, 10.086], [7.568, 2.002, 11.495], [6.409, 6.304, 10.712], [8.352, 1.822, 10.234], [7.896, 7.128, 8.074], [5.435, 1.147, 6.838], [3.135, 2.264, 6.33], [9.962, 4.317, 7.118], [8.308, 10.098, 12.33], [4.354, 2.448, 8.732], [2.32, 7.533, 7.816], [6.473, 6.124, 6.148], [8.878, 5.3, 6.395], [1.109, 0.936, 5.311], [4.127, 8.557, 9.514], [0.96, 6.769, 8.291], [9.624, 3.639, 8.565], [4.681, 8.892, 7.041], [5.628, 5.337, 7.298], [1.826, 1.901, 9.193], [3.78, 10.468, 5.232], [0.008, 8.806, 11.853], [10.499, 3.037, 11.071], [1.042, 9.968, 9.727], [5.794, 5.749, 25.758], [7.049, 2.247, 27.339], [8.529, 4.283, 22.37], [6.218, 2.222, 23.662], [8.517, 5.751, 25.944], [5.795, 2.248, 25.757], [5.757, 0.498, 27.714], [1.308, 0.26, 17.495], [5.755, 7.504, 27.713], [5.485, 6.46, 19.51], [9.511, 4.795, 13.401], [7.032, 4.422, 20.89], [0.502, 4.0, 27.705], [9.634, 7.5, 26.232], [1.889, 0.598, 23.87], [7.817, 8.742, 23.176], [9.885, 0.497, 24.124], [3.312, 0.733, 22.39], [8.572, 0.292, 22.616], [7.051, 9.246, 27.339], [7.986, 2.245, 22.432], [3.27, 2.25, 25.953], [5.798, 9.245, 25.755], [9.632, 4.0, 26.231], [0.503, 0.499, 27.706], [2.652, 4.504, 17.901], [8.519, 9.249, 25.945], [4.587, 4.092, 24.116], [5.878, 4.05, 18.295], [4.381, 7.502, 26.243], [10.076, 9.116, 22.119], [8.199, 7.498, 27.762], [2.944, 4.0, 27.765], [4.859, 7.551, 23.985], [5.756, 4.002, 27.714], [7.656, 6.223, 22.844], [8.196, 4.0, 27.757], [1.794, 9.248, 27.339], [9.866, 3.992, 23.952], [0.502, 7.5, 27.706], [5.175, 8.522, 21.584], [7.113, 4.027, 23.869], [5.924, 5.67, 23.72], [1.886, 3.929, 23.884], [0.723, 2.253, 23.585], [0.545, 5.744, 25.749], [9.965, 6.008, 22.062], [1.795, 5.747, 27.338], [7.051, 5.75, 27.338], [10.047, 7.493, 24.113], [4.589, 0.361, 23.981], [4.04, 4.53, 12.713], [9.632, 0.5, 26.233], [3.267, 9.252, 25.953], [2.943, 0.5, 27.768], [3.268, 5.751, 25.952], [0.542, 2.248, 25.751], [8.198, 0.498, 27.76], [4.383, 0.5, 26.244], [10.205, 3.721, 21.127], [0.837, 5.753, 23.651], [0.96, 9.191, 23.684], [5.952, 9.363, 23.614], [4.384, 4.002, 26.242], [0.166, 3.536, 18.408], [3.385, 3.98, 22.412], [4.727, 2.294, 22.314], [0.544, 9.245, 25.751], [8.515, 2.249, 25.945], [1.796, 2.249, 27.337], [2.942, 7.5, 27.766], [3.404, 7.364, 22.249], [1.673, 2.042, 16.598], [1.425, 5.358, 12.142], [5.644, 5.774, 15.975], [3.484, 4.433, 15.276], [5.698, 3.791, 10.858], [1.162, 9.089, 18.755], [10.316, 1.226, 21.745], [3.37, 6.888, 14.175], [4.947, 9.942, 16.732], [7.181, 0.489, 24.149], [5.247, 9.181, 18.594], [1.19, 9.447, 15.807], [6.554, 4.399, 16.604], [10.443, 2.22, 20.17], [7.994, 0.659, 17.856], [2.234, 5.692, 22.112], [0.627, 4.894, 13.731], [2.59, 9.297, 22.238], [8.251, 7.783, 20.615], [4.799, 5.696, 22.06], [7.478, 2.192, 17.295], [0.489, 6.446, 19.422], [0.704, 6.863, 14.235], [2.065, 7.455, 23.849], [9.702, 0.311, 17.404], [3.334, 10.433, 17.364], [4.216, 0.322, 20.433], [4.698, 8.577, 15.834], [0.68, 4.701, 15.685], [1.207, 3.116, 13.417], [5.53, 4.84, 19.968], [6.949, 10.087, 16.845], [7.278, 1.167, 14.06], [0.893, 7.68, 15.818], [9.926, 7.509, 16.611], [1.262, 1.326, 19.282], [4.378, 5.538, 14.281], [1.351, 3.749, 17.128], [2.154, 7.068, 17.082], [7.198, 0.032, 19.41], [5.596, 9.774, 20.285], [3.016, 7.428, 20.155], [6.574, 10.497, 21.788], [3.959, 4.079, 20.345], [2.143, 2.332, 21.961], [8.146, 4.905, 16.683], [8.928, 7.564, 22.151], [1.757, 7.417, 18.914]]}, "structure_after_r2SCAN": {"cell_angstrom": [10.5, 10.5, 33.0], "elements": "O O Si O O O O O O O Si O O O Si Si O O Si Si O O Si Si O O Si O Si Si O Si Si Si Si Si O Si Si O Si O Si O O O O O Si O O O O O O Si O O O O O O O Si O O Si O O O O O O Hf Hf Hf O O O Hf O O O O O Hf O O O Hf Hf Hf O O O Hf O O O O O Hf O O O O O O O Hf O O O O Hf O Hf O O Hf Hf O O O Hf O O O O O Hf O Hf Hf Hf Hf O Hf O O O Hf O Hf O O O O O O O O Mo O O O Mo Mo Mo O Mo O O O O O O O O O O O O O Mo O O Mo O O Mo Mo O O Mo O O O O O Mo Mo", "tags": "101000101101001011110110100000111000111111111010111100001000001000010111221122212111221111121222212112122121221211111212211122222221111211122221111111111111111111111111111111111111111111111111", "positions_angstrom": [[8.528, 8.769, 10.105], [10.096, 2.97, 6.156], [1.242, 9.753, 11.33], [10.276, 7.886, 8.279], [8.275, 9.634, 7.636], [0.673, 5.413, 7.397], [8.241, 4.459, 10.56], [6.567, 9.819, 5.491], [1.075, 6.368, 9.847], [1.168, 0.73, 12.017], [7.968, 6.648, 6.505], [3.443, 6.602, 11.032], [10.433, 0.871, 7.7], [6.603, 4.826, 8.497], [6.432, 7.116, 12.143], [10.237, 1.318, 6.146], [9.624, 2.357, 19.016], [9.638, 1.81, 13.21], [8.26, 1.153, 12.72], [2.236, 5.616, 10.659], [8.426, 7.992, 5.649], [3.46, 2.472, 11.201], [5.952, 1.963, 14.364], [3.906, 7.888, 8.055], [6.278, 3.491, 14.789], [9.047, 0.356, 5.521], [1.273, 0.52, 8.531], [5.052, 3.951, 6.675], [8.095, 9.594, 6.023], [8.754, 8.41, 8.587], [5.148, 2.044, 12.974], [3.893, 8.159, 11.055], [3.076, 2.795, 9.671], [2.573, 0.771, 5.991], [4.541, 2.48, 7.126], [5.128, 10.182, 6.156], [2.683, 9.081, 11.652], [0.475, 2.145, 12.382], [8.906, 8.774, 11.665], [7.966, 7.66, 12.371], [6.717, 4.836, 10.133], [5.27, 8.273, 11.913], [4.692, 3.219, 11.962], [2.714, 4.385, 9.724], [5.224, 1.122, 15.534], [2.347, 10.496, 7.427], [6.031, 6.255, 13.439], [4.578, 6.407, 7.906], [9.261, 3.3, 10.102], [7.595, 1.949, 11.414], [6.419, 6.293, 10.747], [8.493, 1.8, 10.235], [7.896, 7.128, 8.074], [5.435, 1.147, 6.838], [3.135, 2.264, 6.33], [9.962, 4.317, 7.118], [8.454, 10.15, 12.308], [4.354, 2.448, 8.732], [2.32, 7.533, 7.816], [6.473, 6.124, 6.148], [8.878, 5.3, 6.395], [1.109, 0.936, 5.311], [4.124, 8.567, 9.506], [0.96, 6.769, 8.291], [9.624, 3.639, 8.565], [4.681, 8.892, 7.041], [5.628, 5.337, 7.298], [1.824, 1.91, 9.179], [3.78, 10.468, 5.232], [0.038, 8.752, 11.815], [10.556, 3.07, 11.088], [1.054, 9.971, 9.726], [6.548, 6.294, 25.466], [7.803, 2.792, 27.047], [9.255, 4.806, 22.071], [6.969, 2.723, 23.368], [9.271, 6.296, 25.652], [6.549, 2.792, 25.465], [6.511, 1.043, 27.422], [1.903, 0.227, 17.306], [6.509, 8.048, 27.421], [6.179, 6.864, 19.086], [9.731, 4.865, 13.59], [7.74, 5.013, 20.724], [1.256, 4.544, 27.413], [10.387, 8.044, 25.94], [2.628, 1.183, 23.57], [8.571, 9.284, 22.883], [10.637, 1.014, 23.82], [4.053, 1.288, 22.09], [9.321, 0.834, 22.291], [7.805, 9.79, 27.047], [8.703, 2.775, 22.152], [4.023, 2.795, 25.661], [6.552, 9.789, 25.463], [10.386, 4.544, 25.939], [1.257, 1.043, 27.414], [3.892, 4.21, 17.753], [9.273, 9.793, 25.653], [5.306, 4.65, 23.837], [6.743, 4.293, 18.203], [5.135, 8.047, 25.951], [10.845, 9.6, 21.817], [8.953, 8.042, 27.47], [3.698, 4.544, 27.473], [5.603, 8.084, 23.744], [6.51, 4.546, 27.422], [8.406, 6.786, 22.64], [8.95, 4.544, 27.465], [2.548, 9.793, 27.047], [10.59, 4.528, 23.692], [1.256, 8.044, 27.414], [5.911, 9.082, 21.394], [7.839, 4.549, 23.593], [6.664, 6.207, 23.418], [2.596, 4.44, 23.57], [1.412, 2.79, 23.19], [1.299, 6.288, 25.457], [10.687, 6.513, 21.794], [2.549, 6.292, 27.046], [7.805, 6.294, 27.046], [10.781, 8.032, 23.828], [5.347, 0.906, 23.696], [4.256, 4.508, 12.834], [10.386, 1.045, 25.941], [4.021, 9.796, 25.661], [3.697, 1.044, 27.476], [4.022, 6.296, 25.66], [1.296, 2.792, 25.459], [8.952, 1.042, 27.468], [5.137, 1.045, 25.952], [10.874, 4.115, 20.893], [1.57, 6.278, 23.371], [1.714, 9.764, 23.387], [6.717, 9.899, 23.331], [5.138, 4.546, 25.95], [1.348, 3.82, 18.222], [4.117, 4.528, 22.124], [5.465, 2.839, 22.039], [1.298, 9.789, 25.459], [9.269, 2.793, 25.653], [2.55, 2.793, 27.045], [3.695, 8.044, 27.474], [4.142, 7.913, 21.99], [2.372, 2.022, 16.51], [1.522, 5.248, 12.066], [5.68, 5.509, 16.012], [3.543, 4.003, 15.167], [5.708, 3.764, 10.819], [1.482, 9.178, 18.595], [11.015, 1.732, 21.415], [3.532, 6.65, 14.676], [5.526, 10.041, 16.585], [7.945, 1.022, 23.879], [5.964, 9.472, 18.485], [1.755, 9.241, 15.672], [7.243, 4.295, 16.35], [11.15, 2.708, 19.714], [8.621, 1.085, 17.504], [2.956, 6.234, 21.864], [0.882, 4.913, 13.753], [3.32, 9.855, 21.982], [9.014, 8.28, 20.361], [5.508, 6.265, 21.796], [8.164, 2.68, 16.725], [1.3, 6.556, 19.504], [1.008, 6.877, 14.05], [2.786, 8.006, 23.575], [10.243, 0.524, 17.052], [3.783, 10.192, 17.289], [4.929, 0.888, 20.13], [5.474, 8.738, 15.586], [1.351, 4.904, 15.62], [1.318, 3.09, 13.43], [6.261, 5.283, 19.658], [7.399, 10.533, 16.642], [7.32, 1.21, 14.001], [1.599, 7.467, 15.688], [10.74, 7.286, 16.661], [1.729, 1.358, 19.046], [4.673, 5.36, 14.542], [2.55, 3.818, 16.786], [2.86, 7.008, 17.124], [7.835, 0.635, 19.141], [6.298, 10.32, 20.036], [3.707, 7.951, 19.945], [7.309, 11.053, 21.538], [4.667, 4.605, 20.113], [2.881, 2.864, 21.63], [8.548, 5.365, 15.944], [9.687, 8.084, 21.903], [2.359, 7.643, 18.811]]}, "run_times": ["melt and quench of 2 cells with the learned potential PET-MAD, 64 runs (192 atoms): 2,609 to 7,186 s each on 4 vCPUs (AMD EPYC, Intel Xeon).", "r²SCAN relaxation, 127 runs (192 atoms): 134 to 1,825 s each on 16 vCPUs (AMD EPYC, Intel Xeon).", "HSE06 single point, 4 runs (192 atoms): 673 to 874 s each on 16 vCPUs (AMD EPYC)."]}